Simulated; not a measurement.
{"formula": "Ca2Pd2Cu4P5", "space_group": "I4/mmm", "property": "plasma frequency and Fermi velocity", "method": {"name": "r²SCAN", "program": "The DFT code and BoltzTraP2 26.3.1", "known_error": "In our tests on 28 metals, its plasma frequencies missed the measured ones by 13% in the median and were mostly too high, most of all in the magnets Fe and FeSn, at 1.7 and 2.6 times the measured."}, "notes": ["BoltzTraP2 interpolated the bands from 684 irreducible k-points. The sums over the Fermi surface are at 300 K, without spin–orbit coupling. The plasma frequency is Drude's, unscreened. All electrons are taken to have one mean free path λ, which isn't calculated. Correlations that make electrons heavier are left out."], "structure": {"cell": {"a": 4.044, "c": 24.6}, "sites": [["Ca", "4e", 0, 0, 0.148], ["Pd", "4d", 0, 0.5, 0.25], ["Cu", "8g", 0, 0.5, 0.0526], ["P", "2a", 0, 0, 0], ["P", "4e", 0, 0, 0.3058], ["P", "4e", 0, 0, 0.3955]], "relaxed_in": "r²SCAN", "starting_structure": "a calculated one, made by putting other elements into a structure from the Materials Project or the Crystallography Open Database and relaxing it with the learned potential PET-OMat"}, "values": {"plasma_frequency_eV": 3.76, "rms_fermi_velocity_1e5_m_per_s": 5.64, "resistivity_times_mean_free_path_1e-16_ohm_m2": 20.2, "lowest_plasma_frequency_eV": 3.54, "highest_plasma_frequency_eV": 3.87, "resistivity_times_mean_free_path_along_best_axis_1e-16_ohm_m2": 19.1, "resistivity_times_mean_free_path_along_worst_axis_1e-16_ohm_m2": 23.1}, "ground_state": {"method": "r²SCAN", "program": "dft", "energy_above_hull_meV_per_atom": 23, "magnetic_order": "none"}, "notes_on_the_results": {"notes": ["The plasma frequency is 3.87 eV in the ab plane and 3.54 along c, with a root mean square of 3.76. On their own k-mesh, these sums have 0.26 states per eV and atom at the Fermi level.", "The resistivity times λ is 19.1 × 10⁻¹⁶ Ω m² in the ab plane and 23.1 along c, with a harmonic mean of 20.2."]}, "run_times": {"this_property": ["r²SCAN single point with band energies (13 atoms, 256 k-points, bands at 51 k-points): 22 s on 4 vCPUs (AMD EPYC).", "r²SCAN single point with band energies, 6 runs (13 atoms, 256 k-points): from 13 s (bands at 106 k-points) to 40 s (bands at 684 k-points) on 16 vCPUs (AMD EPYC), summing to 2.5 min.", "BoltzTraP2, band interpolation and Boltzmann transport, 4 runs (13 atoms, 5 bands): from 4 s (51 irreducible k-points) to 6 s (684 irreducible k-points) on 4 vCPUs (Intel Xeon), summing to 18 s.", "Together these used 42 vCPU-minutes."]}}